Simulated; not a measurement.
{"formula": "CuC5O2N2H3Br", "space_group": "Pmc2_1", "property": "one free layer's structure and bands, and the energy to peel it off the crystal", "method": {"name": "r²SCAN+rVV10", "program": "dft", "known_error": "Layers with moments or a Hubbard U are all but untested against measurement, and in our tests of r²SCAN+rVV10 on others its exfoliation energies lay within the wide scatter of measurements for three crystals and 35% under the one measurement for a fourth, and of gapless layers only graphene has been compared, whose work function it put 0.3 eV too low."}, "notes": ["The layer's values leave out spin–orbit coupling.", "The free layer keeps the order of spins that it has within the crystal, and no other was tried.", "r²SCAN can give a metal moments that the real one lacks, so the layer's may be false, and so may the bands that it has with them.", "The shortest contact between the crystal's layers is H–Br.", "The layer was relaxed with about 14 Å of vacuum between its images, keeping its symmetry, and wasn't tested for distortions or unstable vibrations. Its cell is converged to about 0.3% by its stress, with any steps made between relaxations in fixed cells.", "The space group and the ground state are the bulk crystal's, as are the sizes of the errors in the later notes, though their warnings about the method hold for the layer too.", "The remaining notes are on the crystal's structure and ground state.", "r²SCAN binds monovalent Cu in oxides too weakly against divalent Cu and the metal, by about 0.1 eV for each Cu atom in our test against measurement. So it makes Cu₂O unstable against CuO and Cu, though the real one is stable. r²SCAN binds monovalent Cu in halides too weakly against divalent Cu and the metal, by 0.3 to 0.5 eV for each Cu atom in our tests against measurement. So it makes the real CuCl, CuBr and CuI unstable, and halides with less Cu too stable.", "Without a U, r²SCAN+rVV10 can turn an insulating salt or complex with moments into a metal.", "r²SCAN+rVV10 can give a metal moments that are too large, or that the real one lacks, and can choose the wrong order."], "caution": "Some of these results are doubtful; see the notes after them.", "structure": {"free_layer": {"layer_group_in_its_standard_setting": "pm2_1b", "cell": {"a": 5.682, "b": 9.009, "gamma": 90.0}, "columns": ["element", "x", "y", "height_Å", "moment_within_its_sphere_μB"], "atoms": [["Cu", 0.0, 0.5164, -0.101, 0.61], ["Cu", 0.0, 0.0164, 0.101, 0.61], ["C", 0.5, 0.1813, -2.949, 0.0], ["C", 0.2949, 0.147, -2.293, 0.0], ["C", 0.7051, 0.147, -2.293, 0.0], ["C", 0.5, 0.4784, -0.802, 0.0], ["C", 0.5, 0.0511, -0.551, 0.0], ["C", 0.5, 0.5511, 0.551, 0.0], ["C", 0.5, 0.9784, 0.802, 0.0], ["C", 0.2949, 0.6471, 2.293, 0.0], ["C", 0.7051, 0.6471, 2.293, 0.0], ["C", 0.5, 0.6813, 2.949, 0.0], ["O", 0.3012, 0.4515, -1.298, 0.04], ["O", 0.6988, 0.4515, -1.298, 0.04], ["O", 0.3012, 0.9515, 1.298, 0.04], ["O", 0.6988, 0.9515, 1.298, 0.04], ["N", 0.2925, 0.0814, -1.102, 0.04], ["N", 0.7075, 0.0814, -1.102, 0.04], ["N", 0.2925, 0.5814, 1.102, 0.04], ["N", 0.7075, 0.5814, 1.102, 0.04], ["H", 0.5, 0.238, -3.9, 0.0], ["H", 0.1302, 0.1764, -2.739, 0.0], ["H", 0.8698, 0.1764, -2.739, 0.0], ["H", 0.1302, 0.6764, 2.739, 0.0], ["H", 0.8698, 0.6764, 2.739, 0.0], ["H", 0.5, 0.738, 3.9, 0.0], ["Br", 0.0, 0.7714, -1.188, 0.12], ["Br", 0.0, 0.2714, 1.188, 0.12]], "relaxed_in": "r²SCAN+rVV10"}, "bulk_crystal": {"cell": {"a": 5.634, "b": 6.397, "c": 9.296}, "sites": [["Cu", "2a", 0, -0.0101, 0], ["C", "2b", 0.5, 0.0899, 0.0311], ["C", "2b", 0.5, 0.1224, 0.4627], ["C", "2b", 0.5, 0.4601, 0.1633], ["C", "4c", 0.2929, 0.3609, 0.1268], ["O", "4c", 0.2994, 0.2021, 0.4387], ["N", "4c", 0.2908, 0.1759, 0.0606], ["H", "2b", 0.5, 0.3911, 0.7184], ["H", "4c", 0.129, 0.4354, 0.1535], ["Br", "2a", 0, 0.1735, 0.7534]], "relaxed_in": "r²SCAN+rVV10", "starting_structure": "a measured one from the Crystallography Open Database"}}, "values": {"exfoliation_energy_meV_per_Å2": 23.8, "exfoliation_energy_meV_per_atom": 45, "layer_band_gap_eV": 0.0, "layer_states_at_fermi_level_per_eV_per_atom": 0.13, "layer_gap_of_one_spin_eV": 1.78, "layer_work_function_eV": 4.38, "layer_magnetic_order": "ferromagnetic", "layer_net_moment_μB_per_formula_unit": 1.0, "layer_thickness_between_outermost_nuclei_Å": 7.8, "layer_strain_when_freed_percent": {"least": -3.1, "greatest": 0.9}, "layer_spacing_in_the_crystal_Å": 6.4, "shortest_contact_between_layers_Å": 2.77}, "ground_state": {"method": "r²SCAN+rVV10", "program": "dft", "energy_above_hull_meV_per_atom": 249, "magnetic_order": "ferromagnetic", "kind_of_order_is_decided_in_this_method": false}, "notes_on_the_results": {"notes": ["The crystal's layers may have a better stacking, from which peeling would take more, but the search for it didn't settle.", "The layer is a half-metal, whose Fermi level lies in the gap of one spin.", "The remaining notes are on the crystal's structure and ground state.", "The magnetic order is undecided, since the lowest states are too close to rank with confidence.", "The ground state's Fermi level lies about 0.5 eV below a gap of about 1.0 eV, with 2 holes between them for every 28 atoms."]}, "run_times": {"this_property": ["r²SCAN+rVV10 single point, 7 runs (28 atoms, spin-polarised): from 54 s (60 k-points, cell with vacuum) to 3.8 min (660 k-points) on 16 vCPUs (AMD EPYC), summing to 15 min.", "r²SCAN+rVV10 relaxation in a fixed cell, 6 runs (28 atoms, 60 k-points, spin-polarised, cell with vacuum): from 75 s (3 steps) to 2.0 min (8 steps) on 16 vCPUs (AMD EPYC), summing to 10 min.", "r²SCAN+rVV10 single point with band energies, 2 runs (28 atoms, 60 k-points, spin-polarised, cell with vacuum): 94 s (bands at 16 k-points) and 2.1 min (bands at 53 k-points) on 16 vCPUs (AMD EPYC).", "Together these used 7.7 vCPU-hours."]}}